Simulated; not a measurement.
{"formula": "VPd9Cu2", "space_group": "P4/mmm", "property": "magnetic ground state among collinear orders", "method": {"name": "r²SCAN", "program": "dft", "known_error": "On metals of V to Ni other than oxides and halides in our tests, it told rightly whether a magnet has a net moment or is an antiferromagnet in 82 of 96, made strong magnets' net moments 14% too large on average, and gave moments to 13 of 22 that have no magnetic order. Its competing phases and elements may have used any of our builds. Put on one zero, their energies agreed within 0.13 meV per atom in nine of ten, but about one magnetic run in fifty ended in another state."}, "notes": ["The moments are spins alone, and a site's is that within a sphere whose radius is about 0.4 of its atom's shortest bond.", "Plain r²SCAN's moments in the antiferromagnetic metals that we tested were about right where the measured ones are large, but 1 to 2 μB too high where those are about 2 μB or less. Plain r²SCAN also gives moments, small or large, to many metals that have no magnetic order."], "caution": "Some of these results are doubtful; see the notes after them.", "structure": {"cell": {"a": 3.85, "c": 11.563}, "sites": [["V", "1a", 0, 0, 0], ["Pd", "1c", 0.5, 0.5, 0], ["Pd", "2e", 0, 0.5, 0.5], ["Pd", "2h", 0.5, 0.5, 0.3327], ["Pd", "4i", 0, 0.5, 0.166], ["Cu", "2g", 0, 0, 0.3362]], "relaxed_in": "r²SCAN", "starting_structure": "a calculated one from the Alexandria database"}, "values": {"magnetic_order": "antiferromagnetic", "kind_of_order_is_decided_in_this_method": true, "net_moment_μB_per_formula_unit": 0.0, "site_moments_μB": {"V": [1.63, -1.63]}, "list_of_orders": [{"order": "the ground state's order (spins opposed in all of the V–V pairs at 3.85 Å and none at 11.56 Å)", "energy_meV_per_magnetic_atom": -51}, {"order": "spins opposed in all of the V–V pairs at 3.85 Å and all at 11.56 Å", "energy_meV_per_magnetic_atom": -23}, {"order": "parallel spins", "energy_meV_per_magnetic_atom": 0}, {"order": "spins opposed in none of the V–V pairs at 3.85 Å and all at 11.56 Å", "energy_meV_per_magnetic_atom": 3.3}]}, "ground_state": {"method": "r²SCAN", "program": "dft", "energy_above_hull_meV_per_atom": 25}, "notes_on_the_results": {"notes": ["By their coarse meshes of k-points, the list's energies can be several meV off.", "Spins are opposed in all of the V–V pairs at 3.85 Å and in none at 5.44 Å. The spins form alternating (110) layers, 2.7 Å apart.", "This is the lowest state found from seven collinear starts. The list's distances and energies, per V, are from rougher runs with fewer k-points, on the structure relaxed from parallel spins. With the full k-points, and relaxed only where that promised a gain, this state lies 43 meV per V below parallel spins. Relaxing this order promised next to no gain, so its structure is the one to which the parallel start relaxed. The list leaves out further states, from +43 up."]}}